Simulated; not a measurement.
{"formula": "K3Tl5Br8", "space_group": "R-3m", "property": "refractive index and optical absorption", "method": {"name": "r²SCAN+rVV10 by independent particles, moved to HSE06's gap, without excitons, local fields, phonons or spin–orbit coupling", "program": "dft", "known_error": "In our tests on 54 crystals with direct gaps over 1.2 eV, it missed the refractive index measured below the gap by 3% on average, while Abbe numbers were about a quarter too high, and absorption near the edge was often only half the measured."}, "notes": ["The onsets share the error of HSE06's gap. In our tests on ten halides of Tl or Pb, HSE06 without spin–orbit coupling missed the measured gap by 0.3 eV on average, either way.", "In our tests on five halides of Tl or Pb, HSE06's gap with the coupling was 0.4 to 1.0 eV narrower than the measured one.", "The remaining notes are on the crystal's structure and ground state.", "Without spin–orbit coupling, the gap in r²SCAN+rVV10 of a halide of Tl or Pb is typically about 10% too narrow.", "With spin–orbit coupling a gap in r²SCAN+rVV10 is usually too narrow, so it needn't be nearer the real one than the gap without."], "caution": "Some of these results are doubtful; see the notes after them.", "structure": {"cell": {"a": 9.285, "c": 22.937}, "sites": [["K", "9d", 0.5, 0, 0.5], ["Tl", "3a", 0, 0, 0], ["Tl", "3b", 0, 0, 0.5], ["Tl", "9e", 0.5, 0, 0], ["Br", "6c", 0, 0, 0.2478], ["Br", "18h", 0.165, 0.835, 0.085]], "relaxed_in": "r²SCAN+rVV10", "starting_structure": "a calculated one from the Alexandria database"}, "values": {"refractive_index_at_long_wavelengths": 1.98, "electronic_permittivity": 3.91, "refractive_index_at_589_nm": 2.06, "refractive_index_at_589_nm_by_polarisation": {"across c": 2.05, "along c": 2.06}, "birefringence_at_long_wavelengths": 0.007, "birefringence_at_589_nm": 0.008, "abbe_number": 16, "onset_of_direct_absorption_at_1_per_μm_eV": 3.28, "onset_above_band_gap_eV": 0.05, "onset_of_direct_absorption_at_10_per_μm_eV": 4.26, "direct_absorption_at_589_nm_per_μm": 0, "efficiency_of_an_ideal_solar_cell_0.5_μm_thick_by_direct_absorption_percent": 2.2}, "ground_state": {"method": "r²SCAN+rVV10", "program": "dft", "energy_above_hull_meV_per_atom": 23, "magnetic_order": "none"}, "notes_on_the_results": {"notes": ["Every transition is moved up by 0.41 eV, which makes the least direct gap 3.23 eV, as in HSE06. That is also its band gap.", "The transition across r²SCAN+rVV10's least direct gap, at Γ, is allowed: its Kane energy 2|p|²/m is 3.56 eV, as a mean over polarisations (3.6 across c and 3.5 along c). That is summed over the 3 transitions within about 0.03 eV of the lowest.", "The polarisations' onsets lie close together: their spread, from where one reaches 1 per μm to where all do, is 0.01 eV.", "Up to 10 eV, the mean ε₂, smoothed by 0.1 eV, has peaks of 7.3 at 5.6 eV, 7.0 at 6.4 eV, 5.0 at 7.3 eV and 3.0 at 8.9 eV.", "Spin–orbit coupling, which is left out, narrows the least direct gap by 0.54 eV, and may move the onsets by as much. The Abbe number would be lower, with the edge so near to blue light. A solar cell's efficiency could be far from this one."]}, "run_times": {"this_property": ["HSE06 single point with band energies (16 atoms, 16 k-points, bands at 1 k-point): 16 s on 16 vCPUs (Intel Xeon).", "r²SCAN+rVV10 single point with independent-particle optics (16 atoms, 3×3×3 k-mesh, 171 bands, k·p interpolation between the k-points): 84 s on 4 vCPUs (Intel Xeon).", "r²SCAN+rVV10 single point with independent-particle optics (16 atoms, 3×3×3 k-mesh, 1 k-point for the optics, 39 empty bands): 50 s on 4 vCPUs (Intel Xeon).", "Together these used 13 vCPU-minutes."]}}